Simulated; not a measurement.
{"formula": "Y3AgIn5", "space_group": "P-62m", "property": "optical response and colour of a metal", "method": {"name": "r²SCAN", "program": "dft", "known_error": "In our tests on 21 metals, its reflectance near 633 nm missed the measured one by 4 percentage points in the median, but by 19 to 28 in copper, TiN and AuAl₂, and in an earlier test by 38 in VN."}, "notes": ["The spectrum is that of independent particles, without local fields or spin–orbit coupling. The free electrons' damping isn't calculated, but taken as 0.1 eV. The transitions between bands are smeared by 0.1 eV, and their lifetimes, which would smooth peaks and dips, are left out.", "A reflectance is a flat surface's at normal incidence, and the colour is that of its mirror reflection in daylight. They and ε are means over polarisations. The film is free-standing and has that mean ε, and the sunlight is AM1.5G. The sphere is far smaller than the wavelength, and a value for a range is a mean over photon energy. The dip is the lowest clear local minimum from 390 to 750 nm, and its place is only rough.", "The lowest plasmon is taken as the first energy at which ε₁ rises through zero with an ε₂ under 2, or under 5 if that zero is sharp. The strongest peak of energy loss can lie far higher. Over 8 eV ε₁ often grazes zero, so the plasmon can be many eV wide, and another zero could have counted. Its energy hasn't been tested against measurement."], "values": {"unscreened_plasma_energy_of_free_electrons_eV": 3.2, "least_unscreened_plasma_energy_over_polarisations_eV": 2.85, "polarisation_of_plasmon_and_onset": "across c", "lowest_plasmon_eV": 12.11, "interband_onset_eV": null, "reflectance_percent": {"450 nm": 56, "550 nm": 51, "633 nm": 52, "650 nm": 53}, "permittivity_at_633_nm": {"ε1": 1.9, "ε2": 21}, "dip_in_reflectance": {"wavelength_nm": 580, "reflectance_percent": 49}, "interband_ε2": {"0.5 eV": 41, "0.75 eV": 33, "1 eV": 26, "1.25 eV": 30, "1.5 eV": 30, "2 eV": 20, "3 eV": 15, "5 eV": 5.8}, "colour_CIELAB": {"L*": 77, "a*": 0, "b*": -4, "C*": 4}, "sunlight_absorbed_by_an_opaque_piece_percent": 44, "daylight_through_a_10_nm_film_percent": 21, "width_of_hyperbolic_range_eV": 0.0, "absorption_of_a_small_sphere_in_water_um2_per_um3": {"400 to 700 nm": 13, "700 to 1350 nm": 4.8}, "mean_interband_ε2_from_800_to_2500_nm": 31}, "structure": {"cell": {"a": 7.538, "c": 4.513}, "sites": [["Y", "3f", 0.4089, 0, 0], ["Ag", "1a", 0, 0, 0], ["In", "2d", "1/3", "2/3", 0.5], ["In", "3g", 0.7561, 0, 0.5]], "relaxed_in": "r²SCAN", "starting_structure": "a guess, made by putting other elements into another crystal's structure, and relaxing or resizing it with learned potentials"}, "ground_state": {"method": "r²SCAN", "program": "dft", "energy_above_hull_meV_per_atom": 10, "magnetic_order": "none"}, "notes_on_the_results": {"notes": ["The free electrons' plasma energy is 3.20 eV (3.4 across c and 2.9 along c). The plasmon is given for light polarised across c, where the crystal conducts best. That polarisation's ε₁ first rises through zero at 0.64 eV, but with an ε₂ of 39 that is too damped to count as a plasmon. The lowest zero that is sharp, or has little loss, is the plasmon at 12.11 eV.", "For light polarised across c, the ε₂ of the transitions between bands is already over 1 at 0.3 eV, the lowest energy that is looked at, so no onset is given. A clear window, in which it stays under 1 just above the plasmon, is looked for only where the plasmon lies under 5 eV.", "At 633 nm, by axis, ε is 3.0 + 24i across c and −0.35 + 13i along c. Depending on the polarisation, it reflects 55% across c and 47% along c, a contrast of 8 points.", "The absorption of a small sphere of it in water has no strong, clear peak between 0.5 and 5 eV, but rises to 92 μm² per μm³ by 5 eV. The sphere's plasmon needs ε₁ near −3.5 and a small ε₂.", "From 2.41 eV to 3.39 eV, ε₁ is negative for one polarisation and positive for another, and that is the widest of several such stretches. But to count as hyperbolic it has to be larger in size than ε₂ in both, and no such range is 0.05 eV wide. Within that stretch it comes nearest at 2.95 eV, where ε is −7.7 + 16i across c and 6.2 + 13i along c."]}, "run_times": {"this_property": ["r²SCAN single point with independent-particle optics (9 atoms, 360 k-points, 137 bands, k·p interpolation between the k-points): 91 s on 4 vCPUs (AMD EPYC)."]}}